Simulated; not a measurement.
{"formula": "Tl2NbSCl5", "space_group": "I4mm", "property": "relaxed structure and formation energy", "method": {"name": "r²SCAN+rVV10", "program": "our DFT code"}, "notes": ["A learned potential took the relaxation's first steps, and DFT finished it. No distortion of lower symmetry was looked for, except any that an order of spins or orbitals brings, so the crystal may be unstable against one.", "The values with spin–orbit coupling rest on a further run, with no atom moved. All the others leave it out. In our tests on six compounds, our DFT code and VASP differed by 0.01 eV per atom on average in the coupling's effect on the formation energy.", "The hull is built from a list of measured and predicted phases of these elements, in the same method. Most of those were relaxed by a learned potential and then loosely by DFT, which in a few left the potential's cell as it was.", "In our tests the cohesive energies of 22 transition metals missed by 0.4 eV per atom on average, and a compound carries its elements' errors in proportion.", "Without spin–orbit coupling, which lowers free atoms of Tl, Pb, Bi and Po, the cohesive energy is too high.", "A label such as Cl1 counts that element's sites, in the structure's order.", "Our list of phases has no other structure of this formula, so none was compared.", "The gap of a halide in r²SCAN+rVV10 is typically 25 to 35% too narrow, by our tests."], "structure": {"cell": {"a": 6.788, "c": 10.201}, "sites": [["Tl", "4b", 0, 0.5, 0], ["Nb", "2a", 0, 0, 0.2327], ["S", "2a", 0, 0, 0.0169], ["Cl", "2a", 0, 0, 0.4907], ["Cl", "8c", 0.248, 0.248, 0.2594]], "relaxed_in": "r²SCAN+rVV10", "before_relaxation": {"source": "a calculated one from the Alexandria database", "space_group": "I4mm", "cell": {"a": 6.938, "c": 10.798}, "sites": [["Tl", "4b", 0, 0.5, 0], ["Nb", "2a", 0, 0, 0.2439], ["S", "2a", 0, 0, 0.0377], ["Cl", "2a", 0, 0, 0.4923], ["Cl", "8c", 0.2443, 0.2443, 0.2706]]}}, "values": {"formation_energy_eV_per_atom": -1.38, "energy_above_hull_meV_per_atom": 0, "cohesive_energy_eV_per_atom": 3.73, "band_gap_eV": 1.85, "gap_is_direct": false, "least_direct_gap_eV": 2.07, "density_g_per_cm3": 5.02, "volume_Å3_per_atom": 26.11, "magnetic_order": "none", "formation_energy_with_spin_orbit_eV_per_atom": -1.338, "band_gap_with_spin_orbit_eV": 1.84, "least_direct_gap_with_spin_orbit_eV": 2.05, "dimensions_of_bonding": 3, "is_polar": true, "nearest_neighbours_Å": {"Nb–S": 2.2, "Nb–Cl": 2.4, "Tl–Cl": 3.4}, "neighbours": {"Tl": "10 Cl (2 at 3.40, 4 at 3.43 and 4 at 3.57 Å) and 2 S at 3.40 Å [TlCl₁₀S₂ cuboctahedron]", "Nb": "1 S at 2.20 Å and 5 Cl (4 at 2.40 and 1 at 2.63 Å) [NbSCl₅ octahedron, uneven bonds, angles 83 to 97°]", "S": "1 Nb at 2.20 Å and 4 Tl at 3.40 Å", "Cl1": "1 Nb at 2.63 Å and 4 Tl at 3.40 Å", "Cl2": "1 Nb at 2.40 Å and 4 Tl (2 at 3.43 and 2 at 3.57 Å)"}, "lowest_mixture_of_other_formulas": [{"formula": "Tl2NbCl6", "space_group": "I4/mmm", "share_of_atoms": 0.5, "formation_energy_eV_per_atom": -1.486, "structure_is_from": "Alexandria"}, {"formula": "Tl5Nb2S4Cl9", "space_group": "Immm", "share_of_atoms": 0.444, "formation_energy_eV_per_atom": -1.257, "structure_is_from": "the Materials Project"}, {"formula": "NbS2Cl2", "space_group": "C2/m", "share_of_atoms": 0.056, "formation_energy_eV_per_atom": -1.283, "structure_is_from": "the Materials Project"}], "energy_above_that_mixture_meV_per_atom": -7}, "notes_on_the_results": {"notes": ["Through its 2 S and 10 Cl, Tl shares faces with 6 Tl and 4 Nb, and corners with 12 Tl. Through its 1 S and 5 Cl, Nb shares faces with 8 Tl.", "The formation energy is relative to hcp Tl, bcc Nb, orthorhombic S₈ and Cl₂ molecules.", "The relaxed crystal is itself among the listed phases, one from Alexandria.", "No moments survive from a start with parallel spins.", "The band gap is indirect, from the zone-boundary point k = (0.5, 0.5, 0) to Γ. The least direct gap lies at Γ. Here k is in the reciprocal axes of the conventional cell."], "on_the_method": {"known_error": "On compounds with a large volume per atom in our tests, it missed measured formation enthalpies by 0.06 eV per atom and volumes by 1.7% on average. Its competing phases and elements may have used any of our builds. Put on one zero, their energies agreed within 0.13 meV per atom in nine of ten, but about one magnetic run in fifty ended in another state."}}, "run_times": {"relaxation_and_ground_state": ["The learned potential PET-MAD, first guess at the structure, which DFT may not use (9 atoms): 14 s on 4 vCPUs (AMD EPYC).", "Our DFT code, r²SCAN+rVV10 single point, 2 runs (9 atoms): 6 s (3×3×3 k-mesh) and 10 s (75 k-points, spin-polarised) on 4 vCPUs.", "Our DFT code, r²SCAN+rVV10 relaxation (9 atoms, 75 k-points, 8 steps): 24 s on 4 vCPUs (AMD EPYC).", "Our DFT code, r²SCAN+rVV10 relaxation (9 atoms, 200 k-points, 2 steps): 6 s on 16 vCPUs (AMD EPYC).", "Our DFT code, r²SCAN+rVV10 single point with band energies, 2 runs (9 atoms, 75 k-points): 6 s (bands at 7 k-points) and 12 s (bands at 35 k-points) on 4 vCPUs (AMD EPYC).", "Our DFT code, r²SCAN+rVV10+SOC single point with band energies (9 atoms, 3×3×3 k-mesh, bands at 9 k-points): 8 s on 16 vCPUs (AMD EPYC).", "Together these used 8.5 vCPU-minutes."]}}